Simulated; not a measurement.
{"formula": "LaAgSe2", "space_group": "Pm", "property": "electric field gradients and quadrupole couplings", "method": {"name": "r²SCAN+rVV10", "program": "dft", "known_error": "In our tests on 74 crystals, 83 quadrupole couplings of various elements lay typically 10% from the measured ones, and within 25% four times in five, though small ones can be far off."}, "notes": ["The gradients are for atoms at rest. Vzz is the tensor's principal value of largest size. A coupling is the size of eQVzz/h, for the isotope's tabulated quadrupole moment Q (Stone, IAEA, INDC(NDS)-0833, 2021). A site's number counts its element's sites in the structure's order.", "The remaining notes are on the crystal's structure and ground state.", "r²SCAN+rVV10 puts Cu's and Ag's filled d levels too high, so such a compound's gap is typically 0.6 to 1.1 eV too narrow, and can close."], "caution": "The crystal's structure or ground state is in some doubt; see the notes after the results.", "structure": {"cell": {"a": 4.017, "b": 4.609, "c": 5.703, "beta": 104.19}, "sites": [["Ag", "1a", 0, 0, 0], ["La", "1b", 0.0301, 0.5, 0.4795], ["Se", "1a", 0.4848, 0, 0.3992], ["Se", "1b", 0.7157, 0.5, 0.8987]], "relaxed_in": "r²SCAN+rVV10", "starting_structure": "a calculated one from the Alexandria database"}, "values": {"sites": {"Ag": {"Vzz_1e21_V_per_m2": 16.7, "asymmetry": 0.21}, "La": {"Vzz_1e21_V_per_m2": -2.93, "asymmetry": 0.3, "Vzz_axis": "at 23° to its shortest bond (to Se)", "isotope": "139La", "quadrupole_coupling_size_MHz": 14.6, "highest_NQR_line_MHz": 3.1}, "Se1": {"Vzz_1e21_V_per_m2": 6.44, "asymmetry": 0.63}, "Se2": {"Vzz_1e21_V_per_m2": -11.1, "asymmetry": 0.67}}}, "ground_state": {"method": "r²SCAN+rVV10", "program": "dft", "energy_above_hull_meV_per_atom": 111, "magnetic_order": "none"}, "notes_on_the_results": {"notes": ["The remaining notes are on the crystal's structure and ground state.", "The crystal's relaxation moved far from the starting structure.", "Another structure of this formula, one built by analogy with a form of LaCuSe₂, in space group P2_1/c, lies 111 meV per atom below the crystal."]}, "run_times": {"this_property": ["r²SCAN+rVV10 single point with electric field gradients (4 atoms, 350 k-points): 37 s on 4 vCPUs (Intel Xeon)."]}}